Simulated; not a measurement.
{"formula": "In2GeSe", "space_group": "I-42d", "property": "point defect", "of": {"defect": "interstitial Se"}, "method": {"name": "HSE06 supercell at one k-point, with the atoms held where r²SCAN+rVV10 left them after a search in PBEsol, and corrected for its size", "program": "VASP 6.6.1, with our DFT code for the band gap and the permittivities, and pydefect 0.10.1 for the correction", "known_error": "This sort of defect wasn't checked systematically, but donors' levels deeper than 0.1 eV were 0.3 eV from measured ones on average, and anion vacancies' 0.5 eV."}, "notes": ["Charges from 0 to −2 were calculated, in a supercell of 48 atoms whose images lie 11.5 Å apart. There, at one mean-value k-point, away from Γ, VASP relaxed nine defect structures with PBEsol, and then, with r²SCAN+rVV10, the best at each charge that the defect held. A relaxation stops, often at its first step in the second functional, once it is predicted to gain under 4 meV more in the first or 8 meV in the second, and that gain is counted. One that runs out of steps may have up to 50 meV left. The size correction (after Kumagai and Oba) uses a static permittivity of 15.5 to 17.1 by axis, from our DFT code's perturbation theory with r²SCAN. That functional gives this crystal a direct gap of only 0.24 eV, so the permittivity is a rough one, from a coarse k-mesh that avoids the points of high symmetry.", "VASP then ran HSE06 on one of the defect's structures and on the perfect cell, with the atoms held. Those are the states that were stable in r²SCAN or might become so, and the hybrid hasn't tested any other charge. The valence-band top is the perfect cell's highest level, moved by r²SCAN's step from its k-point to the true top, and the gap of 0.5 eV is HSE06's by our DFT code.", "Only its likeliest places were calculated, so a lower one may have been missed. Only the nearest neighbours are listed, so longer bonds may be left out."], "caution": "The crystal's structure or ground state is in some doubt; see the notes after the results.", "values": {"host_band_gap_eV": 0.49, "stable_charges": [0], "further_charges_may_be_stable": true, "transition_levels": []}, "structure": {"cell": {"a": 6.122, "c": 12.458}, "sites": [["In", "8d", 0.2283, 0.25, 0.125], ["Ge", "4a", 0, 0, 0], ["Se", "4b", 0, 0, 0.5]], "relaxed_in": "r²SCAN+rVV10", "starting_structure": "a calculated one from the Alexandria database"}, "ground_state": {"method": "r²SCAN+rVV10", "program": "our DFT code", "energy_above_hull_meV_per_atom": 15, "magnetic_order": "none"}, "notes_on_the_results": {"notes": ["The defect is neutral at every Fermi level, with no level found in the gap. No positive state was found to be stable in the gap. No negative state was found to be stable in the gap.", "Counting from the valence-band top, the study from r²SCAN+rVV10's energies, in the same gap, has no level in the gap.", "At a charge of 0, it has 1 Ge at 2.45 Å and 2 In at 2.50 to 2.97 Å, and one Ge atom has moved 0.8 Å away from it.", "No run was made at a positive charge, since the search stops where PBEsol shows no level of the defect's own for more holes, so such a state isn't ruled out.", "The remaining notes are on the crystal's structure and ground state.", "In r²SCAN+rVV10, a gap as narrow as this crystal's is often half the real one, or less."]}, "run_times": {"this_property": ["Our DFT code, r²SCAN single point, 2 runs (8 atoms): 6 s (36 k-points) and 12 s (200 k-points) on 4 vCPUs (AMD EPYC).", "Our DFT code, r²SCAN single point with band energies, 4 runs (8 atoms): from 7 s (75 k-points, bands at 4 k-points) to 19 s (5×5×5 k-mesh, bands at 70 k-points) on 4 vCPUs, summing to 47 s.", "Our DFT code, HSE06 single point with band energies, 2 runs (8 atoms, 75 k-points): 56 s (bands at 1 k-point) and 68 s (bands at 3 k-points) on 16 vCPUs (AMD EPYC).", "Our DFT code, r²SCAN DFPT permittivity and Born charges with their ground state (8 atoms, 32 k-points): 7.5 min on 4 vCPUs (Intel Xeon 6975P-C).", "Our DFT code, r²SCAN DFPT Γ-point phonons with their ground state (8 atoms, 32 k-points): 12 min on 4 vCPUs (Intel Xeon 6975P-C).", "pydefect, finite-size charge corrections, 6 runs: 2 to 3 s each on 4 vCPUs (AMD EPYC), summing to 15 s.", "Its runs, timed or not, include those on the perfect crystal, and the semilocal search for the defect's structures."]}}